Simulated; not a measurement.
{"formula": "PaCo3P", "space_group": "I4mm", "property": "plasma frequency and Fermi velocity", "method": {"name": "r²SCAN", "program": "The DFT code and BoltzTraP2 26.3.1", "known_error": "In our tests on 28 metals, its plasma frequencies missed the measured ones by 13% in the median and were mostly too high, most of all in the magnets Fe and FeSn, at 1.7 and 2.6 times the measured."}, "notes": ["BoltzTraP2 interpolated the bands from 264 irreducible k-points. The sums over the Fermi surface are at 300 K, without spin–orbit coupling. The plasma frequency is Drude's, unscreened. All electrons are taken to have one mean free path λ, which isn't calculated. Correlations that make electrons heavier are left out.", "In reality an actinide's 5f bands are much changed by spin–orbit coupling and by correlation, which are left out, so these figures are only a rough guide wherever those bands reach the Fermi level.", "The remaining notes are on the crystal's structure and ground state.", "Few compounds of Pa have been made, so a missing competing phase is likelier than usual.", "r²SCAN puts the magnetic metals Cr, Fe and Co too low in energy beside many of their compounds, so one that has been made can seem unstable, most of all where that element is among its competing phases.", "DFT can miss strong correlation in the 5f bands of protactinium, so the real states at the Fermi level may be quite different."], "values": {"plasma_frequency_eV": 2.29, "rms_fermi_velocity_1e5_m_per_s": 2.29, "resistivity_times_mean_free_path_1e-16_ohm_m2": 22.1, "lowest_plasma_frequency_eV": 1.33, "highest_plasma_frequency_eV": 2.65, "resistivity_times_mean_free_path_along_best_axis_1e-16_ohm_m2": 16.6, "resistivity_times_mean_free_path_along_worst_axis_1e-16_ohm_m2": 65.4}, "structure": {"cell": {"a": 3.748, "c": 9.618}, "sites": [["Pa", "2a", 0, 0, 0], ["Co", "2a", 0, 0, 0.4151], ["Co", "4b", 0, 0.5, 0.2594], ["P", "2a", 0, 0, 0.6423]], "relaxed_in": "r²SCAN", "starting_structure": "a calculated one from the Alexandria database"}, "ground_state": {"method": "r²SCAN", "program": "dft", "energy_above_hull_meV_per_atom": 101, "magnetic_order": "none"}, "notes_on_the_results": {"notes": ["The plasma frequency is 2.65 eV in the ab plane and 1.33 along c, with a root mean square of 2.29. On their own k-mesh, these sums have 0.52 states per eV and atom at the Fermi level.", "The resistivity times λ is 16.6 × 10⁻¹⁶ Ω m² in the ab plane and 65.4 along c, with a harmonic mean of 22.1."]}, "run_times": {"this_property": ["r²SCAN single point with band energies, 3 runs (5 atoms, 800 k-points): from 23 s (bands at 108 k-points) to 41 s (bands at 320 k-points) on 4 vCPUs (Intel Xeon), summing to 97 s.", "BoltzTraP2, band interpolation and Boltzmann transport, 2 runs (5 atoms, 4 bands): 4 s (264 irreducible k-points) and 5 s (108 irreducible k-points) on 4 vCPUs (AMD EPYC).", "Together these used 7.1 vCPU-minutes."]}}